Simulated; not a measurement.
{"formula": "HgPtO2", "space_group": "R-3m", "property": "Bader charges", "method": {"name": "r²SCAN, with Bader's analysis of the density", "program": "our DFT code", "known_error": "In our tests on over 100 crystals, our DFT code's and VASP's mean charges of an element differed by 0.01 e in the median, and by about 0.3 e at most, in perchlorates, where our DFT code's match a calculation with all the electrons."}, "notes": ["A Bader charge is not an oxidation state: in a salt it's usually smaller, and in an alloy it also counts how the atoms share the space.", "Our own script averages the atoms' charges, and gives any maximum of the density on a bond between two like atoms of a non-metal or metalloid to those atoms.", "Electrons between the atoms, as in an electride, count as an atom's unless the density has a maximum there.", "The values leave out spin–orbit coupling."], "values": {"mean_charges_e": {"Hg": 0.15, "Pt": 1.52, "O": -0.83}, "mean_basin_volumes_Å3": {"Hg": 28.4, "Pt": 14.0, "O": 11.6}}, "structure": {"cell": {"a": 3.148, "c": 22.946}, "sites": [["Hg", "3a", 0, 0, 0], ["Pt", "3b", 0, 0, 0.5], ["O", "6c", 0, 0, 0.1257]], "relaxed_in": "r²SCAN", "starting_structure": "a calculated one from the Materials Project"}, "ground_state": {"method": "r²SCAN", "program": "our DFT code", "energy_above_hull_meV_per_atom": 124, "magnetic_order": "none"}, "run_times": {"this_property": ["Our DFT code, r²SCAN single point with Bader charges (4 atoms, 3,888 k-points): 21 s on 4 vCPUs (Intel Xeon)."]}}